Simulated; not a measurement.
{"formula": "Mg2NiAuN", "space_group": "P4/mmm", "property": "relaxed structure and formation energy", "method": {"name": "r²SCAN", "program": "dft", "known_error": "On magnetic metals in our tests, it missed measured formation enthalpies by 0.08 eV per atom and volumes by 2% on average. Its competing phases and elements may have used any of our builds. Put on one zero, their energies agreed within 0.13 meV per atom in nine of ten, but about one magnetic run in fifty ended in another state."}, "notes": ["A learned potential took the relaxation's first steps, and DFT finished it. No distortion of lower symmetry was looked for, except any that an order of spins or orbitals brings, so the crystal may be unstable against one.", "The values with spin–orbit coupling rest on a further run, with no atom moved and the spins started along c. All the others leave it out.", "The hull is built from a list of measured and predicted phases of these elements, in the same method. Most of those were relaxed by a learned potential and then loosely by DFT, which in a few left the potential's cell as it was.", "In our tests the cohesive energies of 22 transition metals missed by 0.4 eV per atom on average, and a compound carries its elements' errors in proportion.", "The states at the Fermi level are averaged over about 0.1 eV.", "Our list of phases has no other structure of this formula, so none was compared.", "r²SCAN can give a metal moments that are too large, or that the real one lacks, and can choose the wrong order."], "structure": {"cell": {"a": 4.332, "c": 3.654}, "sites": [["Mg", "2e", 0, 0.5, 0.5], ["Ni", "1a", 0, 0, 0], ["Au", "1c", 0.5, 0.5, 0], ["N", "1b", 0, 0, 0.5]], "relaxed_in": "r²SCAN", "before_relaxation": {"source": "a calculated one from the Alexandria database", "space_group": "P4/mmm", "cell": {"a": 4.378, "c": 3.679}, "sites": [["Mg", "2e", 0, 0.5, 0.5], ["Ni", "1a", 0, 0, 0], ["Au", "1c", 0.5, 0.5, 0], ["N", "1b", 0, 0, 0.5]]}}, "values": {"formation_energy_eV_per_atom": -0.495, "energy_above_hull_meV_per_atom": 109, "cohesive_energy_eV_per_atom": 3.75, "band_gap_eV": 0.0, "states_at_fermi_level_per_eV_per_atom": 0.17, "unenhanced_sommerfeld_coefficient_mJ_per_K2_per_mol_of_atoms": 0.39, "density_g_per_cm3": 7.71, "volume_Å3_per_atom": 13.71, "magnetic_order": "antiferromagnetic", "kind_of_order_is_decided_in_this_method": true, "net_moment_μB_per_formula_unit": 0.0, "formation_energy_with_spin_orbit_eV_per_atom": -0.496, "band_gap_with_spin_orbit_eV": 0.0, "states_at_fermi_level_with_spin_orbit_per_eV_per_atom": 0.17, "dimensions_of_bonding": 3, "is_polar": false, "nearest_neighbours_Å": {"Ni–N": 1.83, "Mg–N": 2.17, "Mg–Au": 2.83}, "neighbours": {"Mg": "2 N at 2.17 Å (180° apart), 4 Ni at 2.83 Å and 4 Au at 2.83 Å", "Ni": "2 N at 1.83 Å (180° apart), 8 Mg at 2.83 Å and 4 Au at 3.06 Å", "Au": "8 Mg at 2.83 Å and 4 Ni at 3.06 Å [cuboctahedron]", "N": "2 Ni at 1.83 Å (180° apart) and 4 Mg at 2.17 Å [NNi₂Mg₄ octahedron]"}, "shortest_distances_of_other_pairs_Å": {"Mg–Mg": 3.06, "Ni–Ni": 3.65, "Au–Au": 3.65}, "lowest_mixture_of_other_formulas": [{"formula": "Mg3N2", "space_group": "Ia-3", "share_of_atoms": 0.5, "formation_energy_eV_per_atom": -0.922, "structure_is_from": "the Materials Project"}, {"formula": "Ni", "share_of_atoms": 0.2}, {"formula": "Mg2Au3", "space_group": "I4/mmm", "share_of_atoms": 0.167, "formation_energy_eV_per_atom": -0.533, "structure_is_from": "Alexandria"}, {"formula": "MgAu3", "space_group": "Cmcm", "share_of_atoms": 0.133, "formation_energy_eV_per_atom": -0.408, "structure_is_from": "the Materials Project"}], "energy_above_that_mixture_meV_per_atom": 109}, "notes_on_the_results": {"notes": ["The formation energy is relative to hcp Mg, ferromagnetic fcc Ni, fcc Au and N₂ molecules.", "Its electrons could fill whole bands, but these overlap the next by at least 0.74 eV."]}, "run_times": {"relaxation_and_ground_state": ["The learned potential PET-OMat, first guess at the structure, which DFT may not use (5 atoms): 10 s on 4 vCPUs (AMD EPYC).", "r²SCAN single point, 11 runs: from 6 s (5 atoms, 448 k-points, light settings) to 20 s (10 atoms, 256 k-points, spin-polarised, light settings) on 4 vCPUs (AMD EPYC), summing to 2.4 min.", "r²SCAN single point (10 atoms, 640 k-points, spin-polarised): 16 s on 16 vCPUs (AMD EPYC).", "r²SCAN relaxation (5 atoms, 504 k-points, spin-polarised, 5 steps): 15 s on 4 vCPUs (AMD EPYC).", "r²SCAN relaxation, 2 runs (spin-polarised, 4 steps): 11 s (5 atoms, 1,280 k-points) and 21 s (10 atoms, 640 k-points) on 16 vCPUs (AMD EPYC).", "r²SCAN single point (10 atoms, 250 k-points, spin-polarised, light settings): 24 s on 4 vCPUs (AMD EPYC).", "r²SCAN single point with band energies (10 atoms, 640 k-points, bands at 282 k-points, spin-polarised): 23 s on 16 vCPUs (AMD EPYC).", "r²SCAN single point with density of states (10 atoms, 128 k-points, 1,024-point k-mesh for the density of states, spin-polarised): 20 s on 16 vCPUs (AMD EPYC).", "r²SCAN+SOC single point with density of states (10 atoms, 128 k-points, 1,024-point k-mesh for the density of states): 33 s on 16 vCPUs (AMD EPYC).", "Together these used 46 vCPU-minutes."]}}